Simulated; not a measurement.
{"formula": "FeRhIrZn", "space_group": "F-43m", "property": "relaxed structure and formation energy", "method": {"name": "r²SCAN", "program": "dft", "known_error": "On magnetic metals in our tests, it missed measured formation enthalpies by 0.08 eV per atom and volumes by 2% on average. Its competing phases and elements may have used any of our builds. Put on one zero, their energies agreed within 0.13 meV per atom in nine of ten, but about one magnetic run in fifty ended in another state."}, "notes": ["A learned potential took the relaxation's first steps, and DFT finished it. No distortion of lower symmetry was looked for, except any that an order of spins or orbitals brings, so the crystal may be unstable against one.", "The values with spin–orbit coupling rest on a further run, with no atom moved and the spins started along c. All the others leave it out.", "The hull is built from a list of measured and predicted phases of these elements, in the same method. Most of those were relaxed by a learned potential and then loosely by DFT, which in a few left the potential's cell as it was.", "In our tests the cohesive energies of 22 transition metals missed by 0.4 eV per atom on average, and a compound carries its elements' errors in proportion.", "The states at the Fermi level are averaged over about 0.1 eV.", "Our list of phases has no other structure of this formula, so none was compared.", "r²SCAN puts the magnetic metals Cr, Fe and Co too low in energy beside many of their compounds, so one that has been made can seem unstable, most of all where that element is among its competing phases. In our tests, the formation energies of CoSb, Co₂P, Zr₂Co, HfCo₂, FeGe, FeSi and Cr₃Si lay about 0.1 to 0.2 eV per atom above measured ones, but those of Pt's alloys with Cr or Fe (CrPt₃, FePt, FePt₃ and Fe₃Pt) lay about as far below.", "r²SCAN can give a metal moments that are too large, or that the real one lacks, and can choose the wrong order."], "values": {"formation_energy_eV_per_atom": -0.325, "energy_above_hull_meV_per_atom": 0, "cohesive_energy_eV_per_atom": 5.0, "band_gap_eV": 0.0, "states_at_fermi_level_per_eV_per_atom": 0.32, "unenhanced_sommerfeld_coefficient_mJ_per_K2_per_mol_of_atoms": 0.75, "density_g_per_cm3": 12.95, "volume_Å3_per_atom": 13.35, "magnetic_order": "ferromagnetic", "kind_of_order_is_decided_in_this_method": true, "net_moment_μB_per_formula_unit": 4.29, "formation_energy_with_spin_orbit_eV_per_atom": -0.316, "band_gap_with_spin_orbit_eV": 0.0, "states_at_fermi_level_with_spin_orbit_per_eV_per_atom": 0.34, "dimensions_of_bonding": 3, "is_polar": false, "nearest_neighbours_Å": {"Fe–Ir": 2.59, "Fe–Rh": 2.59, "Rh–Zn": 2.59}, "neighbours": {"Fe": "4 Rh at 2.59 Å, 4 Ir at 2.59 Å and 6 Zn at 2.99 Å", "Rh": "4 Zn at 2.59 Å, 4 Fe at 2.59 Å and 6 Ir at 2.99 Å", "Ir": "4 Fe at 2.59 Å, 4 Zn at 2.59 Å and 6 Rh at 2.99 Å", "Zn": "4 Rh at 2.59 Å, 4 Ir at 2.59 Å and 6 Fe at 2.99 Å"}, "lowest_mixture_of_other_formulas": [{"formula": "FeIr2Zn", "space_group": "Fm-3m", "share_of_atoms": 0.5, "formation_energy_eV_per_atom": -0.242, "structure_is_by_analogy": true}, {"formula": "FeRh2Zn", "space_group": "Fm-3m", "share_of_atoms": 0.5, "formation_energy_eV_per_atom": -0.398, "structure_is_from": "the Materials Project"}], "energy_above_that_mixture_meV_per_atom": -4}, "structure": {"cell": {"a": 5.978}, "sites": [["Fe", "4a", 0, 0, 0], ["Rh", "4c", 0.25, 0.25, 0.25], ["Ir", "4d", 0.75, 0.75, 0.75], ["Zn", "4b", 0.5, 0.5, 0.5]], "relaxed_in": "r²SCAN", "before_relaxation": {"source": "a calculated one from the Alexandria database", "space_group": "F-43m", "cell": {"a": 6.033}, "sites": [["Fe", "4a", 0, 0, 0], ["Rh", "4c", 0.25, 0.25, 0.25], ["Ir", "4d", 0.75, 0.75, 0.75], ["Zn", "4b", 0.5, 0.5, 0.5]]}}, "notes_on_the_results": {"notes": ["The formation energy is relative to ferromagnetic bcc Fe, fcc Rh, fcc Ir and hcp Zn."]}, "run_times": {"relaxation_and_ground_state": ["The learned potential PET-OMat, first guess at the structure, which DFT may not use (4 atoms): 10 s on 4 vCPUs (AMD EPYC).", "r²SCAN single point, 8 runs: from 5 s (4 atoms, 9×9×9 k-mesh, light settings) to 32 s (8 atoms, 864 k-points, spin-polarised) on 4 vCPUs (AMD EPYC), summing to 1.7 min.", "r²SCAN single point, 3 runs (16 atoms, spin-polarised): from 12 s (256 k-points, light settings) to 17 s (432 k-points) on 16 vCPUs (AMD EPYC), summing to 44 s.", "r²SCAN relaxation (4 atoms, 9×9×9 k-mesh, spin-polarised, 4 steps): 12 s on 4 vCPUs (AMD EPYC).", "r²SCAN relaxation, 3 runs (spin-polarised, 4 steps): from 10 s (8 atoms, 392 k-points) to 18 s (16 atoms, 196 k-points) on 16 vCPUs (AMD EPYC), summing to 39 s.", "r²SCAN single point with band energies (4 atoms, 16×16×16 k-mesh, bands at 145 k-points, spin-polarised): 21 s on 4 vCPUs (AMD EPYC).", "r²SCAN single point with density of states (4 atoms, 14×14×14 k-mesh, spin-polarised): 20 s on 4 vCPUs (AMD EPYC).", "r²SCAN+SOC single point with density of states (4 atoms, 14×14×14 k-mesh): 31 s on 16 vCPUs (AMD EPYC).", "Together these used 41 vCPU-minutes."]}}